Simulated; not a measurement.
{"formula": "SrCN2", "space_group": "R-3m", "property": "Seebeck coefficient against doping and temperature", "of": {"carriers": "holes"}, "method": {"name": "Boltzmann equation at a constant relaxation time, on r²SCAN's bands with spin–orbit coupling", "program": "The DFT code and BoltzTraP2 26.3.1"}, "notes": ["BoltzTraP2 interpolated the bands from 184 k-points that symmetry leaves distinct, and misses further points near the edges by about 1 meV.", "Each mass is that of one parabolic band with as many holes and the same conductivity or Seebeck coefficient.", "The values without an axis are for grains of all orientations side by side.", "While one sign of carrier conducts, the coefficient depends on how the relaxation time changes with energy, and not on its length. The second set of values has scattering in proportion to the density of states, which in doped crystals missed measurements by more, nearly always falling short, and sometimes had the wrong sign.", "Doping only moves the Fermi level in the static crystal's bands, which is crude at 10²¹ per cm³. Phonon drag and polarons are left out, and whether the crystal can be so doped or so heated isn't calculated.", "The remaining notes are on the crystal's structure and ground state.", "The gap in r²SCAN is typically 20 to 30% too narrow, by our tests."], "caution": "Some of these results are doubtful; see the notes after them.", "structure": {"cell": {"a": 3.973, "c": 15.095}, "sites": [["Sr", "3a", 0, 0, 0], ["C", "3b", 0, 0, 0.5], ["N", "6c", 0, 0, 0.4185]], "relaxed_in": "r²SCAN", "starting_structure": "a measured one from the Crystallography Open Database"}, "values": {"net_doping_per_cm3": [1e+18, 1e+19, 1e+20, 1e+21], "seebeck_coefficient_microvolt_per_K": {"300 K": [597, 401, 215, 80], "600 K": [710, 512, 318, 151], "900 K": [778, 580, 383, 201]}, "seebeck_coefficient_with_scattering_by_density_of_states_microvolt_per_K": {"300 K": [508, 314, 147, 30], "600 K": [623, 426, 234, 73], "900 K": [687, 489, 294, 116]}, "seebeck_coefficient_by_axis_microvolt_per_K": {"a": {"300 K": [602, 405, 220, 83], "600 K": [717, 519, 325, 158], "900 K": [785, 587, 390, 207]}, "c": {"300 K": [594, 398, 212, 77], "600 K": [705, 507, 313, 146], "900 K": [773, 574, 378, 196]}}, "conductivity_over_relaxation_time_1e18_per_ohm_m_s": {"300 K": [0.023, 0.23, 2.3, 21], "600 K": [0.021, 0.21, 2.1, 19], "900 K": [0.018, 0.18, 1.8, 17]}, "conductivity_over_relaxation_time_by_axis_1e18_per_ohm_m_s": {"a": {"300 K": [0.013, 0.13, 1.3, 13], "600 K": [0.013, 0.13, 1.3, 12], "900 K": [0.011, 0.11, 1.1, 11]}, "c": {"300 K": [0.043, 0.43, 4.2, 37], "600 K": [0.038, 0.38, 3.8, 34], "900 K": [0.032, 0.32, 3.2, 29]}}, "fermi_level_below_the_valence_band_top_eV": {"300 K": [-0.1, -0.04, 0.02, 0.15], "600 K": [-0.28, -0.16, -0.04, 0.12], "900 K": [-0.49, -0.31, -0.13, 0.08]}, "conductivity_mass_in_electron_masses": {"300 K": [1.2, 1.2, 1.2, 1.3], "600 K": [1.3, 1.3, 1.3, 1.5], "900 K": [1.5, 1.5, 1.6, 1.7]}, "seebeck_mass_in_electron_masses": {"300 K": [2.2, 2.3, 2.4, 2.8], "600 K": [2.7, 2.7, 2.7, 3.1], "900 K": [3.0, 3.0, 3.0, 3.2]}, "highest_power_factor_over_relaxation_time_1e10_W_per_m_K2_s": {"300 K": 13, "600 K": 44, "900 K": 68}, "doping_at_that_power_factor_per_cm3": {"300 K": 5e+20, "600 K": 1e+21, "900 K": 1e+21}, "seebeck_coefficient_at_that_power_factor_microvolt_per_K": {"300 K": 114, "600 K": 151, "900 K": 201}, "gap_of_these_bands_eV": 3.53}, "ground_state": {"method": "r²SCAN", "program": "dft", "energy_above_hull_meV_per_atom": 0, "magnetic_order": "none"}, "notes_on_the_results": {"notes": ["The bands have a gap of 3.53 eV, against a gap of 3.55 eV without spin–orbit coupling.", "Within 0.3 eV of their top, the valence bands have maxima at the zone-boundary point k = (0, 0, 1.5) (one valley) and at the zone-boundary point k = (0, 0, 1.5) (one valley, 0.03 eV lower). Here k is in the reciprocal axes of the conventional cell. Valleys with a barrier of under 15 meV between them count as one.", "The highest power factor is sought among the dopings of 10¹⁷ to 10²¹ per cm³ that give the coefficient the carriers' own sign, and leave the Fermi level within 0.5 eV of the gap. At 600 and 900 K it is still rising at one of those limits."], "on_the_method": {"known_error": "In our only tests with gaps over 1 eV in r²SCAN, on three oxides and TiCoSb, whose gaps reach 2.2 eV, it fell short of all 14 measured coefficients, typically by a third."}}, "run_times": {"this_property": ["r²SCAN+SOC single point with band energies, 2 runs (4 atoms, 196 k-points): 6 s (bands at 12 k-points) and 13 s (bands at 72 k-points) on 4 vCPUs (AMD EPYC).", "r²SCAN+SOC single point with band energies (4 atoms, 196 k-points, bands at 140 k-points): 7 s on 16 vCPUs (AMD EPYC).", "BoltzTraP2, band interpolation and Boltzmann transport (4 atoms, 3 bands, 184 irreducible k-points): 6 s on 4 vCPUs (AMD EPYC).", "BoltzTraP2, band interpolation and search for valleys (4 atoms, 3 bands, 184 irreducible k-points): 4 s on 4 vCPUs (AMD EPYC).", "Together these used 3.8 vCPU-minutes."]}}